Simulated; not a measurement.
{"step": "HCOOH* → CHOH* + O*", "covered_by": "Cl*, 6 in the cell, or 5.6 a nm²", "face": "Rh(211)", "about": "Part of a network of reactions for the thermal atomic layer deposition of Rh on itself. The slab was cut from the crystal at rev-vdW-DF2's lattice (a = 3.811 Å), and is 8.4 Å thick, with its lowest 50% of atoms held. It has (111) terraces three atoms wide, between (100) steps. In rev-vdW-DF2's tests of this slab with Cl, CO and an adatom, a finer k-mesh than the energies' moved an energy of adsorption by up to 0.02 eV (1.3%), a wider cell (where the site was the same) by 0.006 eV (0.4%), and more held layers by 0.03 eV (1.7%), where the percentages are of those energies' mean size. The clean slab has no moment in rev-vdW-DF2, but r²SCAN+rVV10 has a magnetic state that is 2 meV an atom lower, which isn't used.", "method": "Plane-wave PAW DFT in our DFT code. rev-vdW-DF2 made the structures and vibrations, from starts that learned potentials proposed, and r²SCAN+rVV10, optB88-vdW and RPBE are single points on those structures. optB88-vdW is close kin to rev-vdW-DF2, so their agreement shows little. RPBE has no dispersion, so it binds large fragments too weakly, to the slab and to each other. A star marks what is adsorbed. Energies are electronic, with no zero-point energy unless they say so. PET-MAD ran with D3 dispersion. The slab is Rh72, with its lowest 36 atoms held, in a cell of 1.07 nm² by 25 Å, with a dipole correction. Its k-mesh is 2×2 shifted for structures and 3×3 for energies, which are extrapolated from a Gaussian smearing of 0.2 eV. Each energy had a search for lower electronic states. rev-vdW-DF2's also tested for a magnet, and the other methods have spin only where it found one. In a bond or a structure the slab's atoms are marked (s) and the layer's (l), and z is from the slab's highest atom under the layer alone. Atoms count as bonded within 1.22 times the sum of their covalent radii plus 0.1 Å, and hollows of different stacking aren't told apart. Wavenumbers are with the slab held still, so by the reduced mass the stretch of a bond to one of its atoms is too low, by up to about half where that atom is much the lighter. The layer is held still too, so the stretch of a heavy atom's bond to one of its light atoms can be several times too low. The layer's copies are spectators, and whatever the equation names is added to them. Every structure has that same count, which stay whole on the slab but are arranged anew, and its energy is taken against the layer alone, as its own search arranged it, which needn't be the lowest way. What is added can squeeze the spectators into the rest of a small cell, which can cost more than on a wide face at this coverage. Only a metal atom that is added, bare or in a complex, may bond to spectators, and not if one of its ligands is their like. Any other bond to one counts as another species, and so as another step. Whether such a layer would form, or last at a process's temperature, isn't tested here. Each reactant and product is at its lowest found, in a cell of its own with the whole layer.", "the_layer_alone_in_rev-vdW-DF2": {"copies_by_their_bonds": {"Cl to 3 Rh": 3, "Cl to 2 Rh": 3}}, "search": "The learned potential PET-MAD began 18 scans and 40 guesses with the bonds half made, tried tops in 64 further arrangements of the spectators, and refined the lowest. DFT tried 3 of its lowest paths, and a lower one may exist. Moves between sites, of the spectators too, are taken to be faster than the step.", "known_errors": ["Against 15 barriers of small molecules on Ru, Rh, Ir and NiAl, derived from measurements (three are those of functionals that match molecular beams, one of them RPBE), the mean absolute error was 0.41 eV (46% of the mean size) in rev-vdW-DF2, 0.50 (55%) in r²SCAN+rVV10, 0.35 (39%) in optB88-vdW and 0.16 (18%) in RPBE. On average rev-vdW-DF2 put the 7 from the gas 0.56 eV (77%) too low, the 5 splittings on the surface 0.29 eV (31%) too low and the 3 recombinations 0.28 eV (22%) too high. In rev-vdW-DF2, 29 differences between them of over 0.2 eV (0.87 on average) were 58% off, and 86% had the right sign. So rev-vdW-DF2 missed our pass mark (0.2 eV and 25%, with differences under 50% off and 85% right in sign). RPBE met it. Trends between faces are barely tested. No measured case had a halogen, a precursor or a large ligand, or was on Mo or a silicide.", "That check is of clean faces. Among spectators only two values were checked, water's binding among O on Ru and CO's barrier to burning among O on Rh (with 0.44 of a layer, against the measured 0.5), and the mean absolute error was 0.18 eV (20% of the mean size) in rev-vdW-DF2, 0.33 (37%) in r²SCAN+rVV10, 0.18 (21%) in optB88-vdW and 0.27 (30%) in RPBE. These are too few for a pass.", "A lower arrangement may exist. A fragment that is no step's reactant has seldom had such a start.", "Of 161 random states and tops on covered faces, a search twice as long from another seed found one lower by over 0.1 eV for 29 (18%), by 1.12 eV at most, and only a higher one for 25. It found one for 1 of the 2 that had none.", "In 14 random cases with no spin in the narrower cells, VASP's r²SCAN+rVV10 gave the saddles' heights over their two ends within 0.008 eV of this program's on average (1.0% of their mean size), and 0.04 eV at worst."], "outcome": "The top is a saddle that was converged on DFT's forces, with a negative curvature along its mode. DFT relaxations from its two sides gave the structures before and after it. Those could stop at 0.05 eV/Å, so either may be a shelf and no true minimum.", "top_above_the_reactants_eV": {"covered": {"rev-vdW-DF2": 1.6, "r²SCAN+rVV10": 1.6, "optB88-vdW": 1.65, "RPBE": 2.07, "range": "0.47 eV, 27% of their mean size (0.05 eV without RPBE)"}, "clean": {"rev-vdW-DF2": 0.9, "r²SCAN+rVV10": 0.94, "optB88-vdW": 0.9, "RPBE": 1.15}}, "top_above_the_free_molecule_eV": {"covered": {"rev-vdW-DF2": 1.03, "r²SCAN+rVV10": 0.85, "optB88-vdW": 1.0, "RPBE": 2.26, "range": "1.41 eV, 110% of their mean size (0.18 eV without RPBE)", "signs": "agree"}, "clean": {"rev-vdW-DF2": -0.1, "r²SCAN+rVV10": -0.26, "optB88-vdW": -0.12, "RPBE": 0.77}}, "top_above_the_products_eV": {"covered": {"rev-vdW-DF2": 0.86, "r²SCAN+rVV10": 1.0, "optB88-vdW": 0.77, "RPBE": 0.75, "range": "0.25 eV, 30% of their mean size (0.23 eV without RPBE)"}, "clean": {"rev-vdW-DF2": 1.02, "r²SCAN+rVV10": 1.09, "optB88-vdW": 1.0, "RPBE": 1.13}}, "reaction_energy_eV": {"covered": {"rev-vdW-DF2": 0.74, "r²SCAN+rVV10": 0.6, "optB88-vdW": 0.88, "RPBE": 1.32, "range": "0.72 eV, 81% of their mean size (0.28 eV without RPBE)", "signs": "agree"}, "clean": {"rev-vdW-DF2": -0.13, "r²SCAN+rVV10": -0.15, "optB88-vdW": -0.1, "RPBE": 0.02}}, "rise_of_the_top_from_the_clean_face_eV": {"rev-vdW-DF2": 1.13, "r²SCAN+rVV10": 1.11, "optB88-vdW": 1.12, "RPBE": 1.49, "range": "0.38 eV, 31% of their mean size (0.02 eV without RPBE)", "signs": "agree"}, "rates": {"about": "By transition-state theory, at kT/h over the highest in free energy of the top and the two sides, with no tunnelling, diffusion or count of equivalent paths. Where two fragments meet, a constant is per site, and is to be multiplied by both coverages. The adsorbate's atoms vibrate harmonically on a rigid slab, with imaginary modes and those under 50 cm⁻¹ raised to that, which understates the entropy of what is loosely bound. They leave out the layer's own vibrations and the entropy of its arrangements.", "°C": [200, 300, 400], "forward": {"rev-vdW-DF2_zero_point_change_to_the_top_eV": -0.05, "rev-vdW-DF2_prefactor_over_the_top_at_300_°C_per_s": "5.9e+11", "log10_rate_constant_per_s": {"rev-vdW-DF2": [-4.7, -1.8, 0.2], "r²SCAN+rVV10": [-4.8, -1.9, 0.2], "optB88-vdW": [-5.3, -2.3, -0.2], "RPBE": [-9.7, -5.9, -3.3], "range": [5.0, 4.1, 3.5], "range_without_RPBE": [0.6, 0.5, 0.4]}}, "backward": {"rev-vdW-DF2_zero_point_change_to_the_top_eV": -0.01, "rev-vdW-DF2_prefactor_over_the_top_at_300_°C_per_s": "8.1e+12", "log10_rate_constant_per_s": {"rev-vdW-DF2": [3.8, 5.4, 6.5], "r²SCAN+rVV10": [2.3, 4.1, 5.5], "optB88-vdW": [4.8, 6.2, 7.3], "RPBE": [5.0, 6.4, 7.4], "range": [2.7, 2.3, 1.9], "range_without_RPBE": [2.5, 2.1, 1.8]}}, "from_the_gas": {"about": "Of an ideal gas that is trapped at every collision, and then either leaves or takes this step, on 15 sites a nm². It assumes a free way to where the path begins, which may be a ready hole in the layer, so the real chance may be orders of magnitude lower.", "collisions_per_site_and_s_at_10_Pa": [12000.0, 11000.0, 10000.0], "log10_chance_per_collision_if_the_way_in_is_free": {"rev-vdW-DF2": [-15.8, -13.8, -12.4], "r²SCAN+rVV10": [-13.9, -12.2, -11.0], "optB88-vdW": [-15.4, -13.5, -12.1], "RPBE": [-28.8, -24.6, -21.5], "range": [14.9, 12.4, 10.5], "range_without_RPBE": [1.9, 1.6, 1.4]}}}, "in_rev-vdW-DF2": {"apart": {"HCOOH*": "O to 1 Rh", "CHOH*": "C to 2 Rh", "O*": "O to 3 Rh"}, "along_the_path": {"before": {"eV_against_the_top_on_the_structures_mesh": -0.67, "parting_O1–C2_Å": 1.33, "bonded": "O to 2 Rh; C to 1 Rh"}, "top": {"eV_against_the_top_on_the_structures_mesh": 0.0, "parting_O1–C2_Å": 2.02, "bonded": "O to 2 Rh; C to 1 Rh"}, "after": {"eV_against_the_top_on_the_structures_mesh": -0.11, "parting_O1–C2_Å": 2.71, "bonded": "O to 2 Rh; C to 1 Rh"}}, "at_the_top": {"bonds_to_the_slab_Å": {"O1–Rh(s)": [1.95, 1.98], "C2–Rh(s)": [1.98]}, "own_bonds_Å": {"C2–H3": 1.1, "C2–O4": 1.31, "O4–H5": 0.99}, "bader_charge_e": -0.46, "bader_charges_e": {"O1": -0.72, "C2": 0.66, "H3": 0.1, "O4": -1.08, "H5": 0.58}, "work_function_eV": {"the_layer_alone": 5.68, "with_it": 5.73}, "wavenumbers_cm-1": "273i 103 177 204 276 427 475 515 583 940 1139 1258 1328 2999 3399", "to_the_nearest_spectators_Å": ["H5–Cl(l) 2.66", "H5–Cl(l) 2.97", "O1–Cl(l) 3.11"], "structure_Å": "O1 0.00 0.00 0.46; C2 -0.09 1.91 1.10; H3 -1.14 1.77 1.39; O4 0.68 1.89 2.17; H5 1.62 2.11 1.94; Rh(s) 0.11 0.27 -1.46; Rh(s) -1.32 -1.42 0.04; Rh(s) 0.37 2.75 -0.63; Cl(l) 4.11 3.06 1.89; Cl(l) 3.35 -0.18 1.18; Cl(l) -2.64 -0.74 1.94"}}, "notes": ["In RPBE the reactant lies above the free molecule at this structure, so barriers and rates from that state mean little there."], "doubts": ["Some of these results are doubtful; see the notes after them."], "notes_on_the_results": {"doubts": ["In rev-vdW-DF2 1 of 5 starts of CHOH* on the clean face didn't stay as they were. The lowest of those became COH* + H*, 0.42 eV below the given state, which may be short-lived."]}, "run_times": ["a search for a fragment's layers with the learned potential PET-MAD (90 atoms): 3,252 s on 16 vCPUs (AMD EPYC).", "anneals by molecular dynamics, and relaxations with a learned potential, and not DFT (78 atoms): 102 s on one shared H100.", "relaxations with a learned potential, and not DFT (78 atoms): 1 s on one shared H100.", "rev-vdW-DF2 relaxation of a slab in our DFT code, 4 runs (78 atoms): 85 to 139 s each on 16 vCPUs (AMD EPYC).", "rev-vdW-DF2 single point on a slab in our DFT code, with a search for lower electronic states, 3 runs (78 to 83 atoms): 26 to 409 s each on 16 vCPUs (AMD EPYC).", "a search for a fragment's poses with the learned potential PET-MAD (77 atoms): 394 s on 16 vCPUs (AMD EPYC).", "a search for a step's saddles with the learned potential PET-MAD, 2 runs (77 to 83 atoms): 385 to 1,157 s each on 16 vCPUs (AMD EPYC, Intel Xeon).", "a search for a fragment's poses among spectators with the learned potential PET-MAD (83 atoms): 452 s on 16 vCPUs (Intel Xeon).", "rev-vdW-DF2 search for a saddle and its ends in our DFT code, with the learned potential PET-MAD choosing the steps (83 atoms): 1,219 s on 16 vCPUs (AMD EPYC).", "r²SCAN+rVV10 single point on a slab in our DFT code, with a search for lower electronic states, 2 runs (78 to 83 atoms): 249 to 310 s each on 16 vCPUs (AMD EPYC, Intel Xeon).", "optB88-vdW single point on a slab in our DFT code, with a search for lower electronic states, 2 runs (78 to 83 atoms): 74 to 111 s each on 16 vCPUs (AMD EPYC, Intel Xeon).", "RPBE single point on a slab in our DFT code, with a search for lower electronic states, 2 runs (78 to 83 atoms): 60 to 75 s each on 16 vCPUs (AMD EPYC, Intel Xeon).", "rev-vdW-DF2 force constants of an adsorbate by finite differences in our DFT code (83 atoms): 685 s on 16 vCPUs (AMD EPYC)."]}